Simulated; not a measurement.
{"formula": "Cd2SiAs4", "space_group": "Pnma", "property": "point defect", "of": {"defect": "Si vacancy"}, "method": {"name": "r²SCAN supercell at one k-point, searched from several starting structures in PBEsol, corrected for its size, and set against HSE06's band edges", "program": "VASP 6.6.1, with our DFT code for the band edges and the permittivity, and pydefect 0.10.1 for the correction"}, "notes": ["Charges from +2 to −2 were calculated, in a supercell of 56 atoms whose images lie 10.4 Å apart. There, at one mean-value k-point, away from Γ, VASP relaxed 16 defect structures with PBEsol, and then, with r²SCAN, the best at each charge that the defect held. A relaxation stops, often at its first step in the second functional, once it is predicted to gain under 4 meV more in the first or 8 meV in the second, and that gain is counted. One that runs out of steps may have up to 50 meV left. The size correction (after Kumagai and Oba) uses a static permittivity of 15.3 to 17.7 by axis.", "Two or more of the vacancy's holes can bond the anions around it in many ways, and the search began from few of those. In our tests on cations' vacancies a wider one lowered some states by over 1 eV, and changed the stable charges of 25 of 38, mostly by adding a positive one low in the gap. So at the charges that hold that many holes the energy may be too high, and a stable charge or a level may be missing or wrong."], "structure": {"cell": {"a": 7.279, "b": 7.362, "c": 12.652}, "sites": [["Cd", "8d", 0.0986, 0.0158, 0.13], ["Si", "4c", 0.4187, 0.25, 0.9195], ["As", "4c", 0.1049, 0.25, 0.9625], ["As", "4c", 0.1099, 0.25, 0.4264], ["As", "8d", 0.0389, -0.005, 0.673]], "relaxed_in": "r²SCAN", "starting_structure": "a guess, made by putting other elements into another crystal's structure, and relaxing or resizing it with learned potentials"}, "values": {"host_band_gap_eV": 0.77, "stable_charges": [1, 0, -2], "further_charges_may_be_stable": true, "transition_levels": [{"charges": "+1/0", "above_valence_band_eV": 0.01, "below_conduction_band_eV": 0.76}, {"charges": "0/-2", "above_valence_band_eV": 0.25, "below_conduction_band_eV": 0.52}], "formation_energy_with_fermi_level_at_valence_band_top_eV": {"+2": 2.0, "+1": 1.56, "0": 1.57, "-2": 2.07}, "formation_energy_with_fermi_level_in_mid_gap_eV": 1.3, "growth_for_these_energies": {"favours_the_defect": "most", "chemical_potentials_from_elements_at_0_K_eV": {"Si": -0.37}, "in_equilibrium_with": ["the phases into which the crystal would decompose, in its place", "solid CdAs₂ from the Materials Project", "solid CdSiAs₂ from the Materials Project"]}, "unpaired_electrons": {"+1": 1, "0": 0, "-2": 0}}, "ground_state": {"method": "r²SCAN", "program": "our DFT code", "energy_above_hull_meV_per_atom": 6, "magnetic_order": "none"}, "notes_on_the_results": {"notes": ["Aligned by the mean electrostatic potential, HSE06's valence-band top lies 0.13 eV below r²SCAN's, and its conduction-band bottom 0.14 eV above r²SCAN's, whose gap is 0.50 eV with the supercell's settings. Unless it is said below, a deep level stays put while those edges move, so its depth changes by that edge's shift.", "The level (0/−2) takes more than one electron at once (negative U), and there the charge −1 lies 0.17 eV higher by a hydrogen-like estimate.", "At a charge of 0, one As atom nearby moves 2.1 Å, into the empty site, and then has 3 As at 2.46 to 2.50 Å. At a charge of +1, with one unpaired electron and 60% of the atoms' spin on one As, one As atom nearby moves 2.1 Å, into the empty site, and then has 3 As at 2.45 to 2.48 Å. At a charge of −2, one As atom nearby moves 1.8 Å towards the site, and then has 5 As at 2.51 to 2.98 Å.", "At a charge of +2 it or the atoms near it can rearrange, but the best such structure that was found misses being stable by 0.44 eV where it comes nearest: one As atom nearby moves 2.1 Å, into the empty site, and then has 3 As at 2.45 to 2.48 Å, and 6 atoms have between them formed 4 As–As bonds of 2.45 to 2.79 Å.", "These energies put the crystal 6 meV per atom above its competing phases of other formulas, which is within the functional's error, so it is taken as level with them, which narrows the chemical potentials' range or fixes them.", "The level (+1/0) lies inside r²SCAN's own valence band, and would leave the gap if it moved with that edge to HSE06's. The level (+1/0) lies so near the valence-band top that the charge +1 may not be stable. At a charge of 0 and +1 it has in effect become As on Si's site beside a vacancy of As. No barrier to that change was calculated, so a plain vacancy may persist, with other levels. Only the nearest neighbours are listed, so longer bonds may be left out.", "The remaining notes are on the crystal's structure and ground state.", "At its size, the gap in r²SCAN is typically 20 to 40% too narrow, by our tests, and can be under half the real one."], "on_the_method": {"known_error": "This sort of defect wasn't checked systematically, but donors' levels deeper than 0.1 eV were 0.4 eV from measured ones on average, and anion vacancies' 0.6 eV; formation energies were 0.5 eV off for Schottky and Frenkel pairs, nearly all in halides, and a like calculation of neutral oxygen vacancies was 0.8 eV off."}}, "run_times": {"this_property": ["Our DFT code, r²SCAN single point (28 atoms, 18 k-points): 19 s on 4 vCPUs (Intel Xeon).", "Our DFT code, HSE06 single point with band energies (28 atoms, 24 k-points, bands at 4 k-points): 5.4 min on 32 vCPUs (Intel Xeon).", "Our DFT code, r²SCAN single point with band energies (28 atoms, 32 k-points, bands at 4 k-points): 17 s on 16 vCPUs (Intel Xeon).", "Our DFT code, r²SCAN DFPT Γ-point phonons, permittivity and Born charges with their ground state (28 atoms, 36 k-points, 144-point k-mesh for the density and further k-points of its own for the field's response): 10 min on 16 vCPUs (Intel Xeon).", "pydefect, finite-size charge corrections, 17 runs: 2 to 3 s each on 4 vCPUs, summing to 39 s.", "Its runs, timed or not, include those on the perfect crystal, and any on an element, but not those behind its hull of competing phases."]}}